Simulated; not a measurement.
{"formula": "AuSc3N2", "space_group": "P6_3/mmc", "property": "Mössbauer parameters", "of": {"nucleus": "197Au"}, "method": {"name": "r²SCAN", "program": "dft", "known_error": "Those of linear gold(I) were 11 to 38% too small, and those of square-planar gold(III) up to 1.9 mm/s off, most of all where the measured one is near zero. These runs use the DFT code's usual PAW data, as the ground state did."}, "notes": ["The hyperfine field rests on the calculated magnetic order, leaves out its orbital and dipolar parts, which can be as large, and isn't given as a value. It has hardly been tested at this nucleus, and may be several times off.", "Spin–orbit coupling is left out, which can move the gradients at and beside Au. In our tests it moved some heavy elements' by next to nothing, and Bi's in Bi₂Se₃ by over half.", "The gradients are those of the magnetic state, whose order, uneven filling of the orbitals or slight distortion can give a site a gradient or an asymmetry that the structure's symmetry forbids.", "The line was fitted to shifts from −1.47 to +2.45 mm/s, so one outside that range may be further off."], "caution": "The crystal's structure or ground state is in some doubt; see the notes after the results.", "structure": {"cell": {"a": 3.212, "c": 19.154}, "sites": [["Au", "2b", 0, 0, 0.25], ["Sc", "2a", 0, 0, 0], ["Sc", "4f", "1/3", "2/3", 0.1316], ["N", "4f", "1/3", "2/3", 0.5694]], "relaxed_in": "r²SCAN", "starting_structure": "a calculated one from the Open Quantum Materials Database"}, "values": {"sites": {"Au": {"isomer_shift_mm_per_s": null, "quadrupole_splitting_mm_per_s": -2.77, "Vzz_1e21_V_per_m2": -26.1, "asymmetry": 0, "Vzz_axis": "along c", "contact_hyperfine_field_T": null}}}, "ground_state": {"method": "r²SCAN", "program": "dft", "energy_above_hull_meV_per_atom": 116, "magnetic_order": "ferromagnetic", "kind_of_order_is_decided_in_this_method": false}, "notes_on_the_results": {"notes": ["The parameters are for atoms at rest. Velocities are for the γ ray of 77.3 keV. The splitting has the sign of eQVzz, for the ground level's tabulated quadrupole moment Q of +547 mb (Stone, IAEA, INDC(NDS)-0833, 2021).", "At Au the isomer shift comes out as +5.70 mm/s.", "At Au the calculation gives a contact hyperfine field of −27.1 T, counted as positive along the crystal's net spin moment.", "By Löwdin's projections in the DFT code, Au's d orbitals hold 9.65 electrons, and dxy + dx²−y² − (dxz + dyz)/2 − dz² is +0.07, with z along the axis of Vzz. These counts move charge from anions to cations, so they compare only between sites with like neighbours, and to about 0.03 electron. A positive imbalance makes Vzz more positive, but uneven p orbitals, which aren't counted, often outweigh it.", "The isomer shift is against a source in Pt, from the density at the nucleus by a straight line that is fitted to the measured shifts of 12 sites. It misses those by nearly a fifth of their range, so the shift isn't given as a value.", "The remaining notes are on the crystal's structure and ground state.", "The magnetic order is undecided, since a rougher run with opposed spins, which are slight within the atomic spheres, ended near or below parallel spins and wasn't followed up. DFT often gives a metal weak moments that the real one lacks, so this one's may not be real."]}, "run_times": {"this_property": ["r²SCAN single point with electric field gradients (12 atoms, 1,600 k-points, spin-polarised): 2.5 min on 4 vCPUs (Intel Xeon).", "r²SCAN single point with electric field gradients on a coarser k-mesh as a check (12 atoms, 675 k-points, spin-polarised): 96 s on 4 vCPUs (Intel Xeon).", "r²SCAN single point (12 atoms, 675 k-points, spin-polarised): 11 s on 16 vCPUs (AMD EPYC).", "Together these used 19 vCPU-minutes."]}}